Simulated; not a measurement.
{"formula": "Ca3YPd8", "space_group": "R3m", "property": "Bader charges", "method": {"name": "r²SCAN, with Bader's analysis of the density", "program": "our DFT code", "known_error": "In our tests on over 100 crystals, our DFT code's and VASP's mean charges of an element differed by 0.01 e in the median, and by about 0.3 e at most, in perchlorates, where our DFT code's match a calculation with all the electrons."}, "notes": ["A Bader charge is not an oxidation state: in a salt it's usually smaller, and in an alloy it also counts how the atoms share the space.", "Our own script averages the atoms' charges, and gives any maximum of the density on a bond between two like atoms of a non-metal or metalloid to those atoms.", "Electrons between the atoms, as in an electride, count as an atom's unless the density has a maximum there."], "structure": {"cell": {"a": 5.422, "c": 26.547}, "sites": [["Ca", "3a", 0, 0, 0], ["Ca", "3a", 0, 0, 0.1236], ["Ca", "3a", 0, 0, 0.4956], ["Y", "3a", 0, 0, 0.6222], ["Pd", "3a", 0, 0, 0.3103], ["Pd", "3a", 0, 0, 0.8103], ["Pd", "9b", 0.1658, 0.8342, 0.8947], ["Pd", "9b", 0.1676, 0.8324, 0.3925]], "relaxed_in": "r²SCAN", "starting_structure": "a calculated one from the Alexandria database"}, "values": {"mean_charges_e": {"Ca": 1.36, "Y": 1.73, "Pd": -0.73}, "mean_basin_volumes_Å3": {"Ca": 13.5, "Y": 16.0, "Pd": 21.1}}, "ground_state": {"method": "r²SCAN", "program": "our DFT code", "energy_above_hull_meV_per_atom": 29, "magnetic_order": "none"}, "run_times": {"this_property": ["Our DFT code, r²SCAN single point with Bader charges (12 atoms, 500 k-points): 55 s on 4 vCPUs (AMD EPYC)."]}}